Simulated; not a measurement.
{"material": "amorphous SiO₂/largely crystalline HfO₂ with an oxide layer of Pm, at 3.6×10¹⁴ cations/cm²", "family": "thinner and thicker dipole layers between amorphous silica and largely crystalline hafnia", "design": {"dopant": "Pm", "codopant": null, "share": 50, "cations": 4}, "added_cations_1e14_per_cm2": {"Pm": 3.63}, "method": "Learned potentials made this structure. NEP89 quenched the two films, and PET-MAD relaxed them, and then, with every mass set to 25 u, melted the middle of the stack at 5000 K, held it at 3200 K for 4.5 ps, cooled it to 1400 K in 9 ps and then to 100 K, and relaxed it. r²SCAN in our DFT code at 500 eV (PAW, Γ point, dipole correction) then relaxed it for up to 12 steps, towards 0.12 eV/Å. Atoms tagged 0 stayed where the potentials put them, and those tagged 2 moved as one body. The undoped stacks' and crystalline oxides' values were calculated beforehand in our DFT code, with the same PAW files. A threshold shift is the vacuum step of a blank, which is the same stack with a layer of HfO₂, less this stack's. The learned potential is poor for open 4f shells, so it melted La in place of Pm, and only the DFT relaxation tells the two apart. There Pm is trivalent, with its 4f electrons held in the core, so their levels are left out of the gap. The blank's layer has as many cations as this one. What HSE06 adds to the blank is taken from a blank with eight. No cell was tested for whether bonds still join the silica to the hafnia.", "check_against_measurements": "At this dose the method failed its check. With La, Al and Y, mean shifts from the blank were 0.165 V off, where predicting no shift gives 0.166, though the three came out in the measured order. From the stack with no layer, which wasn't the check's zero, they were 0.05 V off. The measured values were interpolated or scaled from other doses, and the other elements and quantities are unchecked at this one. No measured shift was compared for Pm.", "limits": "There is no silicon channel, gate metal or fixed charge, and the layer was put at the interface by hand. The potentials have no explicit long-range electrostatics. PET-MAD's energies favour large dipoles more than r²SCAN's do, so it probably exaggerates differences between layers. The slab's free faces can set its gap. The melt's height is fixed by an assumed volume for each oxide, which the added thickness mostly repeats.", "note": "This is one small glass. Its step scatters from glass to glass by 0.6 to 1.2 V, depending on the layer, so only the mean of many is a prediction. A state's shares are as our DFT code divides it among the atoms, and another division would give other shares.", "caution": "Some of these results are doubtful; see the notes after them.", "zero_of_the_shifts": "The blank only adds HfO₂ to HfO₂, which should shift nothing, yet its vacuum step lies 0.21 ± 0.05 V from that of the stack with no layer, for an unknown cause. So the zero of these shifts is unsure by about that much, and those from the blank were mostly more negative than the measured ones.", "threshold_shift_of_all_cells_V": {"mean": -0.421, "standard_error": 0.082, "cells": 128, "mean_from_the_stack_with_no_layer": -0.207}, "r2SCAN": {"vacuum_step_hafnia_less_silica_eV": -0.118, "slab_gap_eV": 4.322, "highest_filled_state_shares": {"O": 0.95, "Si": 0.0, "Hf": 0.05, "Pm": 0.0}, "lowest_empty_state_shares": {"O": 0.68, "Si": 0.2, "Hf": 0.05, "Pm": 0.08}, "threshold_shift_V": -1.293, "largest_force_left_eV_per_angstrom": 0.103, "dopants": {"Pm": {"effective_coordination_number": 4.7, "oxygen_bond_angstrom": 2.318, "share_of_its_oxygens_on_Si": 0.41, "share_of_its_oxygens_on_Hf": 0.82}}, "Si_O_Si_bridges": 44, "oxygens_on_one_Si": 8, "O_O_bonds": 0}, "structure_from_the_learned_potentials": {"cell_angstrom": [10.5, 10.5, 28.0], "elements": "O Si O Si O O Si Si O Si O Si O O O O Si O O O O Si Si O O O Si O O O O O Si O O O O Si O O O O Si O O Si Si Si O O O Si O O Si O O O O O O Si Si O O O O O Si Si Si Si O Hf O O Hf O O O Hf Hf O O O Hf O Hf O Hf O O Hf O O O O Hf O O O O O Hf Hf O O Hf Hf O O Hf Hf O Hf O O Hf O O O O O O O O Hf O Hf O Hf O O O O O O Hf O O O Hf Hf Hf Pm O Pm O O O O Pm O Pm", "tags": "0011100001111100010101111001100101010111011010111111001101100000000000111122222221121211112122221211111121212222222221211112222111221212111121111111111111", "positions_angstrom": [[10.264, 2.8, 5.449], [2.263, 7.018, 6.994], [4.65, 5.154, 12.934], [5.906, 10.239, 12.687], [4.144, 8.968, 9.899], [3.798, 2.827, 8.239], [10.419, 5.594, 7.489], [8.931, 3.667, 5.958], [3.517, 6.931, 5.991], [5.998, 5.911, 13.638], [4.555, 1.181, 10.063], [3.81, 2.579, 9.832], [0.224, 2.723, 12.049], [5.273, 7.038, 14.572], [2.628, 7.058, 8.574], [5.298, 7.05, 7.815], [6.586, 6.3, 8.407], [7.289, 9.969, 13.599], [7.691, 7.498, 8.472], [8.845, 6.657, 10.647], [1.378, 5.684, 6.811], [8.819, 0.001, 13.28], [4.262, 8.298, 14.246], [9.205, 2.33, 9.883], [0.445, 0.433, 10.826], [4.754, 1.205, 6.297], [3.985, 2.627, 6.634], [6.231, 10.091, 11.07], [1.604, 10.284, 14.298], [5.816, 10.239, 8.268], [1.142, 0.468, 6.08], [7.342, 2.665, 18.808], [9.658, 3.0, 8.52], [0.422, 3.667, 15.038], [2.437, 2.69, 6.086], [2.316, 4.542, 12.048], [10.167, 6.987, 8.266], [7.572, 5.771, 11.165], [4.385, 3.952, 10.531], [5.29, 1.09, 13.266], [7.506, 3.908, 5.172], [1.657, 8.506, 10.595], [5.207, 10.214, 9.816], [3.308, 9.922, 7.39], [2.338, 2.414, 13.492], [5.055, 7.336, 6.227], [0.57, 9.574, 9.964], [9.066, 7.54, 9.32], [6.504, 5.708, 9.914], [8.663, 0.978, 11.98], [9.573, 8.976, 9.827], [3.803, 5.095, 11.526], [1.452, 8.335, 6.486], [1.031, 9.946, 8.486], [3.025, 7.798, 9.977], [2.388, 2.384, 10.616], [5.306, 8.948, 6.004], [3.558, 6.573, 10.925], [6.798, 6.582, 12.375], [5.923, 6.235, 5.362], [10.247, 4.506, 8.672], [1.723, 9.815, 7.064], [6.281, 4.722, 5.933], [6.855, 5.044, 7.422], [4.933, 3.802, 6.005], [8.547, 2.899, 7.341], [9.44, 5.187, 6.268], [0.447, 2.175, 7.934], [0.943, 2.064, 6.365], [4.836, 10.209, 6.962], [1.864, 2.942, 12.04], [9.871, 1.608, 11.15], [1.982, 5.066, 16.887], [0.792, 8.445, 14.014], [0.564, 6.279, 22.765], [0.559, 8.721, 22.826], [9.313, 2.333, 22.404], [2.31, 6.328, 20.806], [4.059, 6.278, 22.763], [2.311, 1.081, 20.822], [2.31, 7.574, 22.395], [7.445, 3.9, 17.193], [4.047, 5.101, 19.233], [9.31, 9.053, 21.013], [0.483, 10.405, 19.231], [5.813, 2.333, 22.404], [2.302, 9.928, 17.407], [5.789, 1.364, 18.742], [4.84, 9.018, 12.926], [2.316, 6.005, 18.646], [5.807, 6.332, 20.805], [7.009, 5.019, 14.485], [0.563, 4.916, 21.288], [2.311, 3.799, 21.007], [7.562, 8.721, 22.828], [0.561, 3.478, 22.822], [9.194, 2.634, 17.082], [9.31, 7.577, 22.396], [9.28, 5.146, 16.993], [0.414, 6.34, 13.813], [8.961, 8.082, 17.967], [4.139, 10.317, 19.216], [4.001, 2.157, 18.183], [9.415, 6.32, 18.658], [4.061, 10.167, 21.304], [6.416, 2.577, 16.156], [9.314, 6.329, 20.809], [0.89, 1.537, 14.764], [7.562, 10.169, 21.306], [5.812, 3.803, 21.009], [7.562, 1.036, 22.781], [2.311, 2.331, 22.404], [0.561, 10.168, 21.305], [9.315, 3.799, 21.005], [7.564, 4.915, 21.286], [0.564, 1.034, 22.781], [4.059, 8.719, 22.824], [0.413, 3.687, 17.21], [4.062, 1.033, 22.78], [4.342, 9.335, 15.477], [5.886, 5.143, 17.087], [9.732, 9.201, 13.026], [0.5, 4.953, 19.094], [5.812, 9.057, 21.017], [7.564, 3.478, 22.819], [5.812, 1.085, 20.822], [5.81, 7.575, 22.395], [3.676, 7.299, 17.954], [0.384, 9.081, 17.629], [1.717, 1.956, 16.544], [4.061, 4.915, 21.287], [2.31, 9.054, 21.013], [7.564, 5.445, 19.087], [9.312, 1.08, 20.823], [7.56, 0.07, 19.085], [7.559, 6.28, 22.759], [9.471, 0.976, 14.406], [2.283, 1.168, 18.563], [0.833, 7.416, 18.636], [6.05, 8.122, 17.85], [4.06, 3.476, 22.82], [9.246, 1.322, 18.681], [4.257, 9.16, 17.532], [5.625, 6.287, 18.585], [9.19, 4.704, 13.79], [0.637, 2.382, 18.788], [4.658, 1.598, 15.365], [2.786, 7.646, 14.051], [8.166, 4.434, 11.775], [9.525, 0.055, 17.143], [0.14, 8.341, 15.792], [7.616, 9.387, 16.673], [5.675, 0.196, 17.09], [2.244, 5.309, 14.596]]}, "structure_after_r2SCAN": {"cell_angstrom": [10.5, 10.5, 28.0], "elements": "O Si O Si O O Si Si O Si O Si O O O O Si O O O O Si Si O O O Si O O O O O Si O O O O Si O O O O Si O O Si Si Si O O O Si O O Si O O O O O O Si Si O O O O O Si Si Si Si O Hf O O Hf O O O Hf Hf O O O Hf O Hf O Hf O O Hf O O O O Hf O O O O O Hf Hf O O Hf Hf O O Hf Hf O Hf O O Hf O O O O O O O O Hf O Hf O Hf O O O O O O Hf O O O Hf Hf Hf Pm O Pm O O O O Pm O Pm", "tags": "0011100001111100010101111001100101010111011010111111001101100000000000111122222221121211112122221211111121212222222221211112222111221212111121111111111111", "positions_angstrom": [[10.264, 2.8, 5.449], [2.263, 7.018, 6.994], [4.442, 5.131, 12.923], [5.806, 10.039, 12.538], [4.053, 9.009, 9.847], [3.798, 2.827, 8.239], [10.419, 5.594, 7.489], [8.931, 3.667, 5.958], [3.517, 6.931, 5.991], [5.793, 5.81, 13.619], [4.572, 1.192, 10.055], [3.792, 2.574, 9.836], [0.21, 2.522, 12.123], [5.213, 7.037, 14.507], [2.628, 7.058, 8.574], [5.298, 7.05, 7.815], [6.586, 6.3, 8.407], [7.156, 9.764, 13.459], [7.691, 7.498, 8.472], [8.802, 6.659, 10.663], [1.378, 5.684, 6.811], [8.666, -0.177, 13.127], [4.118, 8.164, 14.066], [9.211, 2.357, 9.894], [0.407, 0.408, 10.784], [4.754, 1.205, 6.297], [3.985, 2.627, 6.634], [6.225, 9.946, 10.956], [1.547, 10.49, 14.026], [5.816, 10.239, 8.268], [1.142, 0.468, 6.08], [6.454, 2.72, 18.314], [9.658, 3.0, 8.52], [-0.048, 3.725, 14.685], [2.437, 2.69, 6.086], [2.134, 4.587, 11.908], [10.167, 6.987, 8.266], [7.574, 5.705, 11.184], [4.307, 3.976, 10.522], [5.137, 0.891, 13.026], [7.506, 3.908, 5.172], [1.599, 8.48, 10.596], [5.164, 10.205, 9.775], [3.308, 9.922, 7.39], [2.295, 2.646, 13.531], [5.055, 7.336, 6.227], [0.531, 9.55, 9.944], [9.054, 7.521, 9.329], [6.528, 5.667, 9.907], [8.55, 0.866, 11.865], [9.537, 8.973, 9.785], [3.656, 5.109, 11.488], [1.452, 8.335, 6.486], [1.031, 9.946, 8.486], [2.979, 7.814, 9.973], [2.38, 2.34, 10.645], [5.306, 8.948, 6.004], [3.529, 6.6, 10.909], [6.738, 6.434, 12.428], [5.923, 6.235, 5.362], [10.247, 4.506, 8.672], [1.723, 9.815, 7.064], [6.281, 4.722, 5.933], [6.855, 5.044, 7.422], [4.933, 3.802, 6.005], [8.547, 2.899, 7.341], [9.44, 5.187, 6.268], [0.447, 2.175, 7.934], [0.943, 2.064, 6.365], [4.836, 10.209, 6.962], [1.796, 2.97, 12.014], [9.8, 1.531, 11.135], [1.214, 5.091, 16.626], [0.736, 8.525, 13.831], [-0.348, 6.329, 22.444], [-0.353, 8.77, 22.505], [8.401, 2.382, 22.082], [1.398, 6.378, 20.485], [3.147, 6.328, 22.442], [1.399, 1.13, 20.501], [1.398, 7.624, 22.074], [6.502, 3.933, 16.558], [3.145, 5.232, 18.921], [8.398, 9.103, 20.692], [-0.369, 10.439, 18.912], [4.9, 2.382, 22.083], [1.455, 10.023, 17.085], [4.816, 1.549, 18.476], [4.719, 8.83, 12.723], [1.421, 6.143, 18.337], [4.895, 6.382, 20.484], [6.679, 4.845, 14.529], [-0.349, 4.965, 20.967], [1.398, 3.848, 20.686], [6.649, 8.771, 22.507], [-0.351, 3.527, 22.502], [8.36, 2.769, 16.675], [8.398, 7.626, 22.075], [8.63, 5.273, 16.522], [0.298, 6.461, 13.693], [8.124, 8.026, 17.343], [3.201, 10.355, 18.927], [3.032, 2.36, 18.278], [8.54, 6.344, 18.266], [3.149, 10.217, 20.983], [5.323, 2.656, 15.751], [8.401, 6.378, 20.488], [0.498, 1.642, 14.481], [6.65, 10.218, 20.985], [4.9, 3.853, 20.688], [6.65, 1.085, 22.46], [1.399, 2.38, 22.083], [-0.351, 10.217, 20.984], [8.402, 3.848, 20.684], [6.652, 4.965, 20.964], [-0.348, 1.083, 22.46], [3.147, 8.769, 22.503], [-0.374, 3.728, 16.935], [3.15, 1.083, 22.459], [4.069, 9.275, 15.229], [4.991, 5.245, 16.698], [9.649, 9.104, 12.772], [-0.379, 5.006, 18.748], [4.9, 9.107, 20.696], [6.652, 3.527, 22.498], [4.899, 1.134, 20.501], [4.898, 7.625, 22.074], [2.762, 7.336, 17.465], [-0.546, 9.166, 17.317], [0.972, 2.033, 16.34], [3.148, 4.964, 20.966], [1.398, 9.103, 20.692], [6.692, 5.521, 18.704], [8.4, 1.129, 20.502], [6.637, 0.131, 18.769], [6.647, 6.33, 22.438], [9.263, 0.758, 14.296], [1.393, 1.213, 18.33], [-0.108, 7.511, 18.368], [5.117, 8.227, 17.795], [3.148, 3.526, 22.499], [8.289, 1.458, 18.333], [3.337, 9.23, 17.269], [4.753, 6.314, 18.274], [8.944, 5.175, 13.95], [-0.308, 2.421, 18.492], [3.923, 1.26, 14.793], [2.656, 7.509, 13.887], [8.238, 4.449, 11.878], [8.549, 0.107, 16.881], [-0.076, 8.481, 15.511], [6.584, 9.506, 16.653], [4.66, 0.366, 16.872], [1.938, 5.249, 14.526]]}, "notes_on_the_results": {"known_limit": "Where our DFT code holds a lanthanide's 4f shell in the core, it uses pslibrary's PAW files with an added f projector. That projector was set by agreement with VASP, so a repeat in VASP isn't wholly independent. "}, "run_times": ["melt and quench of 2 cells with the learned potential PET-MAD, 64 runs (154 atoms): 2,827 to 5,290 s each on 4 vCPUs (AMD EPYC).", "r²SCAN relaxation in our DFT code, 128 runs (154 atoms): 116 to 854 s each on 16 vCPUs (AMD EPYC, Intel Xeon).", "HSE06 single point in our DFT code, 4 runs (154 atoms): 492 to 603 s each on 16 vCPUs (AMD EPYC)."]}